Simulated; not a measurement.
{"formula": "Ba3MgNb2O9", "space_group": "P-3m1", "property": "the electronic and static permittivities, Born charges and optical vibrations at Γ", "method": {"name": "the dielectric response, starting from the crystal as relaxed in RPBE", "program": "our DFT code", "run_in": "RPBE", "as_run": ["Our DFT code calculated the response to a field and the vibrations at Γ by perturbation theory in RPBE, for the relaxed crystal."], "by_quantity": ["birefringence: RPBE, of the electrons alone, at long wavelengths; in size", "refractive index: RPBE, of the electrons alone, at long wavelengths"], "in_general": "Perturbation theory gives the electronic permittivity and, except in most magnets, the Born charges. Where it can't take the ground state's functional, another stands in. Harmonic vibrations give the ions' part. Against measurements, r²SCAN's electronic permittivity was typically 5% off (HSE06's 2%), at worst 31% high or 66% low, and the top frequency 3%. Across 120 crystals, r²SCAN's static permittivity was typically 4% off below 20, and 21% above. Our DFT code gives the electrons' response and force constants. A repeat uses VASP. Our own scripts take slopes where runs give only forces or Berry phases, impose symmetry and sum rules, find the modes, and apply Gonze and Lee's formulas."}, "notes": ["Our DFT code calculated the response to a field and the vibrations at Γ by perturbation theory in RPBE, for the relaxed crystal."], "structure": {"cell": {"a": 5.883, "c": 7.218}, "sites": [["Ba", "1a", 0, 0, 0], ["Ba", "2d", "1/3", "2/3", 0.3296], ["Mg", "1b", 0, 0, 0.5], ["Nb", "2d", "1/3", "2/3", 0.8206], ["O", "3e", 0.5, 0, 0], ["O", "6i", 0.1728, 0.8272, 0.6757]], "relaxed_in": "RPBE", "starting_structure": "a measured one from the Crystallography Open Database"}, "values": {"electronic_permittivity": 4.77, "static_permittivity": 100.2, "refractive_index": 2.185, "birefringence": 0.046, "lowest_optical_vibration_at_Γ_in_cm⁻¹": 84, "highest_vibration_at_Γ_without_the_longitudinal_shift_in_cm⁻¹": 739, "highest_vibration_at_Γ_with_the_longitudinal_shift_in_cm⁻¹": 739}, "notes_on_the_results": {"notes": ["Electronic permittivity ε∞, with the ions held: 4.84 in the plane of a and b and 4.64 along c, with a mean of 4.77. Well below the gap and above the vibrations, the mean gives a refractive index of 2.185, and the birefringence is 0.046, with the lower index for a field along c.", "Born charges in e, as means over directions: Ba1 +2.74 (principal values +1.95, +3.13 and +3.13), Ba2 +2.82 (principal values +2.64, +2.64 and +3.17), Mg +2.96, Nb +6.51, O1 −2.97 (principal values −5.26, −1.86 and −1.80), O2 −2.57 (principal values −3.74, −1.99 and −1.99).", "Static permittivity, with the ions free and the cell held: 132 in the plane of a and b and 37.3 along c, with a mean of 100. Of the 95.4 that the ions add to the mean, 61.3 comes from the vibration at 86 cm⁻¹ (kinetic energy 57% O and 40% Ba) and 14.9 from that at 99 cm⁻¹ (73% Ba and 25% O). The lowest vibration that adds 0.1 or more is at 84 cm⁻¹ (95% Ba), and adds 1.64. The polar vibrations' mean frequency, weighted by what each adds and taken over inverse squares, is 94 cm⁻¹.", "Optical vibrations at Γ, without the longitudinal shift, run from 84 to 739 cm⁻¹, and number 42. The lowest one's kinetic energy is 95% Ba, and the highest one's 94% O. With the field that a long polar wave brings, the highest frequency in any direction is 739 cm⁻¹."]}, "run_times": {"this_calculation": ["Our DFT code, RPBE DFPT Γ-point phonons, permittivity and Born charges with their ground state (15 atoms, 100 k-points, 100-point k-mesh for the density and further k-points of its own for the field's response): 42 s on 16 vCPUs (AMD EPYC)."]}}